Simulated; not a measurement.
{"formula": "Ti3Rh4Cu", "space_group": "R-3m", "property": "optical response and colour of a metal", "method": {"name": "r²SCAN", "program": "dft", "known_error": "In our tests on 21 metals, its reflectance near 633 nm missed the measured one by 4 percentage points in the median, but by 19 to 28 in copper, TiN and AuAl₂, and in an earlier test by 38 in VN."}, "notes": ["The spectrum is that of independent particles, without local fields or spin–orbit coupling. The free electrons' damping isn't calculated, but taken as 0.1 eV. The transitions between bands are smeared by 0.1 eV, and their lifetimes, which would smooth peaks and dips, are left out.", "A reflectance is a flat surface's at normal incidence, and the colour is that of its mirror reflection in daylight. They and ε are means over polarisations. The film is free-standing and has that mean ε, and the sunlight is AM1.5G. The sphere is far smaller than the wavelength, and a value for a range is a mean over photon energy. The dip is the lowest clear local minimum from 390 to 750 nm, and its place is only rough.", "The lowest plasmon is taken as the first energy at which ε₁ rises through zero with an ε₂ under 2, or under 5 if that zero is sharp. The strongest peak of energy loss can lie far higher. Over 8 eV ε₁ often grazes zero, so the plasmon can be many eV wide, and another zero could have counted. Its energy hasn't been tested against measurement."], "structure": {"cell": {"a": 4.305, "c": 21.161}, "sites": [["Ti", "3a", 0, 0, 0], ["Ti", "6c", 0, 0, 0.2422], ["Rh", "6c", 0, 0, 0.1196], ["Rh", "6c", 0, 0, 0.3712], ["Cu", "3b", 0, 0, 0.5]], "relaxed_in": "r²SCAN", "starting_structure": "a guess, made by putting other elements into another crystal's structure, and relaxing or resizing it with learned potentials"}, "values": {"unscreened_plasma_energy_of_free_electrons_eV": 3.1, "least_unscreened_plasma_energy_over_polarisations_eV": 2.73, "polarisation_of_plasmon_and_onset": "across c", "lowest_plasmon_eV": 10.99, "interband_onset_eV": null, "reflectance_percent": {"450 nm": 58, "550 nm": 52, "633 nm": 49, "650 nm": 49}, "permittivity_at_633_nm": {"ε1": 14, "ε2": 21}, "dip_in_reflectance": {"wavelength_nm": 660, "reflectance_percent": 48}, "interband_ε2": {"0.5 eV": 51, "0.75 eV": 38, "1 eV": 36, "1.25 eV": 28, "1.5 eV": 24, "2 eV": 21, "3 eV": 29, "5 eV": 11}, "colour_CIELAB": {"L*": 77, "a*": 0, "b*": -5, "C*": 5}, "sunlight_absorbed_by_an_opaque_piece_percent": 45, "daylight_through_a_10_nm_film_percent": 17, "width_of_hyperbolic_range_eV": 0.0, "absorption_of_a_small_sphere_in_water_um2_per_um3": {"400 to 700 nm": 7.5, "700 to 1350 nm": 4.4}, "mean_interband_ε2_from_800_to_2500_nm": 34}, "ground_state": {"method": "r²SCAN", "program": "dft", "energy_above_hull_meV_per_atom": 0, "magnetic_order": "none"}, "notes_on_the_results": {"notes": ["The free electrons' plasma energy is 3.10 eV (3.3 across c and 2.7 along c). The plasmon is given for light polarised across c, where the crystal conducts best. That polarisation's ε₁ first rises through zero at 0.67 eV, but with an ε₂ of 42 that is too damped to count as a plasmon. The lowest zero that is sharp, or has little loss, is the plasmon at 10.99 eV.", "Up to 8 eV, the mean ε₂ of the transitions between bands has a local peak of 31 at 2.8 eV. For light polarised across c, the ε₂ of the transitions between bands is already over 1 at 0.3 eV, the lowest energy that is looked at, so no onset is given. A clear window, in which it stays under 1 just above the plasmon, is looked for only where the plasmon lies under 5 eV.", "At 633 nm, depending on the polarisation, it reflects 48% across c and 52% along c, a contrast of 4 points.", "The absorption of a small sphere of it in water has no strong, clear peak between 0.5 and 5 eV, but rises to 40 μm² per μm³ by 5 eV. The sphere's plasmon needs ε₁ near −3.5 and a small ε₂.", "From 0.50 eV to 0.67 eV, ε₁ is negative for one polarisation and positive for another, and that is the widest of several such stretches. But to count as hyperbolic it has to be larger in size than ε₂ in both, and no such range is 0.05 eV wide. Within that stretch it comes nearest at 0.58 eV, where ε is −7.7 + 49i across c and 7.4 + 50i along c."]}, "run_times": {"this_property": ["r²SCAN single point with independent-particle optics (8 atoms, 500 k-points, 134 bands, k·p interpolation between the k-points): 98 s on 4 vCPUs (AMD EPYC)."]}}